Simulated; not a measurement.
{"formula": "BaSr5O6", "space_group": "C2/m", "property": "refractive index and optical absorption", "method": {"name": "r²SCAN by independent particles, moved to HSE06's gap, without excitons, local fields, phonons or spin–orbit coupling", "program": "dft", "known_error": "In our tests on 54 crystals with direct gaps over 1.2 eV, it missed the refractive index measured below the gap by 3% on average, while Abbe numbers were about a quarter too high, and absorption near the edge was often only half the measured."}, "notes": ["The onsets rest on HSE06's gap, which is too narrow in such oxides, and leave out excitons, which lower a real edge and so take back some of that error: little of it in MgO, and more than all of it in cubic Li₂O.", "Coordinates of k are in the reciprocal axes of the conventional cell.", "The remaining notes are on the crystal's structure and ground state.", "The gap in r²SCAN is typically 20 to 30% too narrow, by our tests."], "values": {"refractive_index_at_long_wavelengths": 1.85, "electronic_permittivity": 3.4, "refractive_index_at_589_nm": 1.88, "birefringence_at_long_wavelengths": 0.001, "birefringence_at_589_nm": 0.001, "abbe_number": 35, "onset_of_direct_absorption_at_1_per_μm_eV": 4.52, "onset_above_band_gap_eV": 0.08, "onset_of_direct_absorption_at_10_per_μm_eV": 5.09, "direct_absorption_at_589_nm_per_μm": 0, "efficiency_of_an_ideal_solar_cell_0.5_μm_thick_by_direct_absorption_percent": 0.0}, "structure": {"cell": {"a": 6.405, "b": 11.094, "c": 6.397, "beta": 109.49}, "sites": [["Ba", "2a", 0, 0, 0], ["Sr", "2d", 0, 0.5, 0.5], ["Sr", "4g", 0, 0.3335, 0], ["Sr", "4h", 0, 0.1683, 0.5], ["O", "4i", 0.2596, 0, 0.7437], ["O", "8j", 0.2427, 0.3275, 0.7459]], "relaxed_in": "r²SCAN", "starting_structure": "a calculated one from the Alexandria database"}, "ground_state": {"method": "r²SCAN", "program": "dft", "energy_above_hull_meV_per_atom": 16, "magnetic_order": "none"}, "notes_on_the_results": {"notes": ["Every transition is moved up by 1.00 eV, which makes the least direct gap 4.45 eV, as in HSE06. That is also its band gap, to within 0.02 eV.", "The transition across r²SCAN's least direct gap, at the zone-boundary point k = (0.5, 0.5, −0.5), is weak: its Kane energy 2|p|²/m is 0.40 eV, as a mean over polarisations. The first transition at that point whose mean Kane energy is 1 eV or more lies 2.52 eV higher.", "The polarisations' onsets lie close together: their spread, from where one reaches 1 per μm to where all do, is 0.07 eV.", "Up to 11 eV, the mean ε₂, smoothed, has a peak of 3.8 at 9.1 eV."]}, "run_times": {"this_property": ["HSE06 single point with band energies (12 atoms, 3×3×3 k-mesh, bands at 3 k-points): 29 s on 16 vCPUs (AMD EPYC).", "r²SCAN single point with independent-particle optics, 2 runs (12 atoms, 100 k-points): 14 s (1 k-point for the optics, 52 empty bands) and 9.6 min (73 empty bands) on 4 vCPUs (AMD EPYC).", "Together these used 47 vCPU-minutes."]}}